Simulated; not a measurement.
{"formula": "Y7Zn2Te2", "space_group": "Imm2", "property": "Bader charges", "method": {"name": "r²SCAN, with Bader's analysis of the density", "program": "our DFT code", "known_error": "In our tests on over 100 crystals, our DFT code's and VASP's mean charges of an element differed by 0.01 e in the median, and by about 0.3 e at most, in perchlorates, where our DFT code's match a calculation with all the electrons."}, "notes": ["Sites are numbered by element in the order of the structure's list, and are given only where an element's atoms differ by 0.05 e or more.", "A Bader charge is not an oxidation state: in a salt it's usually smaller, and in an alloy it also counts how the atoms share the space.", "Our own script averages the atoms' charges, and gives any maximum of the density on a bond between two like atoms of a non-metal or metalloid to those atoms.", "Electrons between the atoms, as in an electride, count as an atom's unless the density has a maximum there.", "The values leave out spin–orbit coupling."], "caution": "The crystal's structure or ground state is in some doubt; see the notes after the results.", "structure": {"cell": {"a": 4.112, "b": 15.442, "c": 9.709}, "sites": [["Y", "2a", 0, 0, 0], ["Y", "4d", 0, 0.1258, 0.411], ["Y", "4d", 0, 0.3158, 0.617], ["Y", "4d", 0, 0.3575, 0.2536], ["Zn", "4d", 0, 0.2371, 0.9199], ["Te", "2a", 0, 0, 0.663], ["Te", "2b", 0, 0.5, 0.7597]], "relaxed_in": "r²SCAN", "starting_structure": "a calculated one from the Alexandria database"}, "values": {"mean_charges_e": {"Y": 1.21, "Zn": -2.47, "Te": -1.76}, "charges_of_unlike_sites_e": {"Y1": 1.02, "Y2": 1.31, "Y3": 1.12, "Y4": 1.29, "Te1": -1.72, "Te2": -1.8}, "mean_basin_volumes_Å3": {"Y": 21.7, "Zn": 36.9, "Te": 41.1}}, "ground_state": {"method": "r²SCAN", "program": "our DFT code", "energy_above_hull_meV_per_atom": 0, "magnetic_order": "ferromagnetic", "kind_of_order_is_decided_in_this_method": false}, "notes_on_the_results": {"notes": ["The remaining notes are on the crystal's structure and ground state.", "The magnetic order is undecided, since the lowest states are too close to rank with confidence. DFT often gives a metal weak moments that the real one lacks, so this one's may not be real.", "In its magnetic order, a distortion shifts atoms by up to 0.02 Å, which is averaged out in the structure that is given."]}, "run_times": {"this_property": ["Our DFT code, r²SCAN single point with Bader charges (22 atoms, 144 k-points, spin-polarised): 19 min on 32 vCPUs (AMD EPYC)."]}}